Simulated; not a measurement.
{"formula": "BaMn2P2", "space_group": "I4/mmm", "property": "relaxed structure and ground state", "method": {"name": "r²SCAN+D4", "program": "dft", "in_general": "The crystal is relaxed with density functional theory in a plane-wave PAW code, using r²SCAN+D4, with spin. That is r²SCAN, a meta-GGA functional, with the D4 correction for dispersion forces. DFT starts from a learned potential's guess (PET-MAD or PET-OMat) where that lies near the starting structure, and from the starting structure too where the guess goes far. A few collinear magnetic orders are tried wherever a moment survives, and the relaxation keeps the starting symmetry unless such an order lowers it. All this is at 0 K, for perfectly ordered crystals, without zero-point energy, spin–orbit coupling or a Hubbard U. D4 adds an attraction between pairs of atoms, whose strength goes by their elements, their numbers of neighbours and their estimated charges, and a term for triples. For many elements the pairs' strength can change abruptly with the number of neighbours, which put steps of up to 40 meV per atom in the energies of their measured crystals as we scaled the cells. Such steps turned up with Be, Na, Mg, K, Ca, Cr, Mn, Fe, Co, Ni, Rb, Sr, Tc, Ru, Pd, In, Sn, Cs, Ba, Eu, Re, Os, Tl and Pb, though seldom with some of them. Smaller ones, of up to about 7 meV per atom, also turned up with some of the other elements, most often Mo and W."}, "notes": ["The dispersion term of r²SCAN+D4 can change abruptly with an atom's number of neighbours. As we scaled measured crystals' cells, this put steps of up to 36 meV per atom in the energies of some with Mn, and of up to 10 meV per atom in the energies of some with Ba. We didn't check this crystal or its elements' references for such a step. One could make its cell and energy wrong."], "values": {"volume_Å3_per_atom": 21.02, "density_g_per_cm3": 4.88, "formation_energy_eV_per_atom": -1.05, "band_gap_eV": 0.43, "least_direct_gap_eV": 0.57, "magnetic_order": "antiferromagnetic", "net_spin_moment_μB_per_formula_unit": 0.0, "largest_atomic_spin_moment_μB": 3.68}, "structure": {"cell": {"a": 4.02, "c": 13.009}, "sites": [["Ba", "2a", 0, 0, 0], ["Mn", "4d", 0, 0.5, 0.25], ["P", "4e", 0, 0, 0.3549]], "relaxed_in": "r²SCAN+D4", "starting_structure": "a measured one from the Crystallography Open Database", "before_relaxation": {"space_group": "I4/mmm", "cell": {"a": 4.037, "c": 13.061}, "sites": [["Ba", "2a", 0, 0, 0], ["Mn", "4d", 0, 0.5, 0.25], ["P", "4e", 0, 0, 0.357]]}}, "measured": ["The calculation began from the structure of COD 7221162 (Zeitschrift fuer Naturforschung, Teil B. Anorganische Chemie, Organische Chemie (33,1978-41,1986) 35 141 1980)."], "notes_on_the_results": {"notes": ["Relaxed BaMn₂P₂: space group I4/mmm, 5 atoms in the primitive cell, 21.02 Å³ per atom, 4.88 g/cm³", "Neighbours: Ba has 8 P at 3.41 Å [BaP₈ cube]. Mn has 4 P at 2.43 Å and 4 Mn at 2.84 Å [MnP₄ tetrahedron]. P has 4 Mn at 2.43 Å and 4 Ba at 3.41 Å. The shortest Ba–Mn distance is 3.82 Å.", "Formation energy: −1.050 eV per atom, from bcc Ba (space group Im-3m), antiferromagnetic δ-Mn (space group Im-3m, not its usual form) and black P (space group Cmce; measured enthalpies usually start from red P or else from white P, which lies higher).", "Magnetism: antiferromagnetic, with no net moment. Spins are opposed in all of the Mn–Mn pairs at 2.84 Å and in none at 4.02 Å. The spins form alternating (101) layers, 1.9 Å apart. The moments within atomic spheres, whose radii are about 0.4 of each atom's shortest bond and so grow with it, are Mn ±3.68 μB.", "This is the lowest state found from 23 collinear starts. On one structure close to the final one, rougher runs with fewer k-points give the states these energies in meV per Mn, by the share of Mn–Mn pairs that are opposed: this order (all at 2.84 Å and all at 6.50 Å), −522; all at 2.84 Å and none at 6.50 Å, −501; half at 2.84 Å and none at 6.50 Å, −386; half at 2.84 Å and half at 6.50 Å, −309; parallel, 0. With each relaxed and with the full k-points, this state lies 508 meV per Mn below parallel spins. The list leaves out further states, from −12.8 up. In the list, the states at −386, −309 and 0 are metals.", "Band gap (r²SCAN+D4): 0.43 eV, indirect, from a point near k = (0.04, 0.04, 0) to a point near k = (0, 0, 0.59). At their nearest, the two edges' k-points lie 0.30 Å⁻¹ apart. The least direct gap is 0.57 eV, at a point near k = (0, 0, 0.59). Here k is in the reciprocal axes of the conventional cell."]}, "run_times": {"this_calculation": ["The learned potential PET-OMat, first guess at the structure, which DFT may not use (5 atoms): 7 s on 4 vCPUs (AMD EPYC).", "r²SCAN+D4 single point, 25 runs: from 4 s (5 atoms, 400 k-points, light settings) to 10 s (5 atoms, 800 k-points, spin-polarised) on 4 vCPUs (AMD EPYC), summing to 2.6 min.", "r²SCAN+D4 single point, 7 runs (spin-polarised): from 5 s (20 atoms, 98 k-points, light settings) to 11 s (20 atoms, 128 k-points, light settings) on 16 vCPUs (AMD EPYC), summing to 54 s.", "r²SCAN+D4 relaxation, 4 runs (5 atoms, spin-polarised): from 6 s (200 k-points, 2 steps) to 15 s (400 k-points, 6 steps) on 4 vCPUs (AMD EPYC), summing to 45 s.", "r²SCAN+D4 relaxation, 8 runs (spin-polarised): from 5 s (10 atoms, 96 k-points, 2 steps) to 15 s (20 atoms, 48 k-points, 2 steps) on 16 vCPUs (AMD EPYC), summing to 84 s.", "r²SCAN+D4 single point with band energies, 3 runs (5 atoms, 392 k-points, spin-polarised): from 8 s (bands at 19 k-points) to 19 s (bands at 128 k-points) on 4 vCPUs (AMD EPYC), summing to 36 s.", "Together these used 53 vCPU-minutes."]}}